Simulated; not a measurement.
{"formula": "SrMnRhO6", "space_group": "P312", "property": "dielectric response", "method": {"name": "PBEsol+U (U = 3.9 eV on Mn and 3.5 eV on Rh) perturbation theory, at 0 K", "program": "dft", "known_error": "In our tests of PBEsol on magnetic insulators, nearly all with a U, the electronic permittivity was typically 17% above the measured one (17 crystals, whose mean errors ran from 5 to 40%), and the static one typically 15% off, mostly too high, and at worst by about 43% (19, many measured at room temperature), but no tested crystal had a moment on a 4d or 5d metal."}, "notes": ["The remaining notes are on the crystal's structure and ground state.", "r²SCAN can choose the wrong magnetic order, or give one to a crystal that really has none."], "caution": "The crystal's structure or ground state is in some doubt; see the notes after the results.", "values": {"static_permittivity": null, "electronic_permittivity": null, "ionic_permittivity": null, "refractive_index": null, "principal_refractive_indices": null, "birefringence": null, "reflectance_below_the_gap": null, "electronic_polarisability_Å3_per_formula_unit": null, "static_permittivity_tensor": null, "electronic_permittivity_tensor": null, "born_charges_e": null, "infrared_active_frequencies_cm-1": null, "permittivity_that_each_adds": null, "other_optical_frequencies_cm-1": null, "highest_polar_longitudinal_frequency_cm-1": null}, "structure": {"cell": {"a": 5.054, "c": 5.34}, "sites": [["Sr", "1a", 0, 0, 0], ["Mn", "1d", "1/3", "2/3", 0.5], ["Rh", "1f", "2/3", "1/3", 0.5], ["O", "6l", 0.0074, 0.3835, 0.6963]], "relaxed_in": "r²SCAN", "starting_structure": "a calculated one from the Alexandria database"}, "ground_state": {"method": "r²SCAN", "program": "dft", "energy_above_hull_meV_per_atom": 80, "magnetic_order": "ferrimagnetic"}, "notes_on_the_results": {"notes": ["No permittivity is given. In r²SCAN the gap is under 0.3 eV, so the crystal was relaxed again in PBEsol+U, with a U of 3.9 eV on Mn and 3.5 eV on Rh. These results are for that crystal, and the structure that is given is the one from which it began. The new cell is 0.4% smaller, and its gap on the k-mesh is 0.05 eV. In PBEsol+U the crystal has no gap, so it screens a steady field completely.", "The remaining notes are on the crystal's structure and ground state.", "Without a U, the gap in r²SCAN of a compound with moments on an open d shell can be several times too narrow.", "The ground state leaves out spin–orbit coupling, which is strong on Rh, and can change or remove the moments, and with them the order and any gap."]}, "run_times": {"this_property": ["r²SCAN+U single point, 14 runs (9 atoms, spin-polarised): from 6 s (4×4×4 k-mesh, light settings) to 20 s (8×8×8 k-mesh) on 4 vCPUs (Intel Xeon), summing to 3.3 min.", "r²SCAN+U search for the lowest filling of the orbitals, 2 runs (9 atoms, 3×3×3 k-mesh, spin-polarised, light settings): 8 to 11 s each on 4 vCPUs (Intel Xeon).", "r²SCAN+U relaxation (9 atoms, 6×6×6 k-mesh, spin-polarised, 5 steps): 16 s on 16 vCPUs (Intel Xeon).", "PBEsol+U single point, 15 runs (9 atoms, spin-polarised): from 4 s (4×4×4 k-mesh, light settings) to 24 s (10×10×10 k-mesh) on 4 vCPUs (Intel Xeon), summing to 2.7 min.", "PBEsol+U search for the lowest filling of the orbitals, 2 runs (9 atoms, 3×3×3 k-mesh, spin-polarised, light settings): 4 to 6 s each on 4 vCPUs (Intel Xeon).", "PBEsol+U relaxation (9 atoms, 448 k-points, spin-polarised, 4 steps): 16 s on 16 vCPUs (Intel Xeon).", "PBEsol+U single point with band energies, 2 runs (9 atoms, 10×10×10 k-mesh, spin-polarised): 24 s (bands at 252 k-points) and 36 s (bands at 751 k-points) on 16 vCPUs (Intel Xeon).", "PBEsol+U single point with band energies, 3 runs (9 atoms, 10×10×10 k-mesh, spin-polarised): from 22 s (bands at 15 k-points) to 38 s (bands at 25 k-points) on 4 vCPUs (Intel Xeon), summing to 92 s.", "Together these used 56 vCPU-minutes."]}}